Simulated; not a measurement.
{"formula": "AuGaSn", "space_group": "F-43m", "property": "relaxed structure and formation energy", "method": {"name": "r²SCAN", "program": "our DFT code", "known_error": "On alloys and other crystals with few anions or none in our tests, it missed measured formation enthalpies by 0.05 eV per atom and volumes by 1.5% on average. Its competing phases and elements may have used any of our builds. Put on one zero, their energies agreed within 0.13 meV per atom in nine of ten, but about one magnetic run in fifty ended in another state."}, "notes": ["A learned potential took the relaxation's first steps, and DFT finished it. No distortion of lower symmetry was looked for, except any that an order of spins or orbitals brings, so the crystal may be unstable against one.", "The values with spin–orbit coupling rest on a further run, with no atom moved. All the others leave it out. In our tests on six compounds, our DFT code and VASP differed by 0.01 eV per atom on average in the coupling's effect on the formation energy.", "The hull is built from a list of measured and predicted phases of these elements, in the same method. Most of those were relaxed by a learned potential and then loosely by DFT, which in a few left the potential's cell as it was.", "In our tests the cohesive energies of 22 transition metals missed by 0.4 eV per atom on average, and a compound carries its elements' errors in proportion.", "The states at the Fermi level are averaged over about 0.1 eV.", "The formation energy is relative to fcc Au, α-Ga and grey Sn.", "r²SCAN puts grey tin, the reference for Sn, about 0.1 eV per atom too far below white tin, the metal (against the real difference in Mehl et al., arXiv:2010.07168). So a metal's formation energy can be about 0.1 eV too high for each Sn atom, as our fit to measured intermetallics also finds, with a wide scatter. That changes its energy above the hull only where elemental Sn is a competing phase."], "structure": {"cell": {"a": 6.423}, "sites": [["Au", "4a", 0, 0, 0], ["Ga", "4c", 0.25, 0.25, 0.25], ["Sn", "4d", 0.75, 0.75, 0.75]], "relaxed_in": "r²SCAN", "before_relaxation": {"source": "a calculated one from the Open Quantum Materials Database", "space_group": "F-43m", "cell": {"a": 6.523}, "sites": [["Au", "4a", 0, 0, 0], ["Ga", "4c", 0.25, 0.25, 0.25], ["Sn", "4d", 0.75, 0.75, 0.75]]}}, "values": {"formation_energy_eV_per_atom": -0.113, "energy_above_hull_meV_per_atom": 51, "cohesive_energy_eV_per_atom": 3.29, "band_gap_eV": 0.0, "states_at_fermi_level_per_eV_per_atom": 0.3, "unenhanced_sommerfeld_coefficient_mJ_per_K2_per_mol_of_atoms": 0.71, "density_g_per_cm3": 9.66, "volume_Å3_per_atom": 22.08, "magnetic_order": "none", "formation_energy_with_spin_orbit_eV_per_atom": -0.131, "band_gap_with_spin_orbit_eV": 0.0, "states_at_fermi_level_with_spin_orbit_per_eV_per_atom": 0.32, "dimensions_of_bonding": 3, "is_polar": false, "nearest_neighbours_Å": {"Au–Ga": 2.78, "Au–Sn": 2.78}, "neighbours": {"Au": "4 Ga at 2.78 Å and 4 Sn at 2.78 Å", "Ga": "4 Au at 2.78 Å and 6 Sn at 3.21 Å", "Sn": "4 Au at 2.78 Å and 6 Ga at 3.21 Å"}, "lowest_mixture_of_other_formulas": [{"formula": "Au2Ga2Sn", "space_group": "P6_3/mmc", "share_of_atoms": 0.833, "formation_energy_eV_per_atom": -0.197, "structure_is_by_analogy": true}, {"formula": "Sn", "share_of_atoms": 0.167}], "energy_above_that_mixture_meV_per_atom": 51}, "notes_on_the_results": {"notes": ["Another structure of this formula, one from Alexandria in space group P4/nmm, lies 1 meV per atom above the crystal, which counts as a tie, and has nearly the same volume.", "No lower state came from starting with parallel spins."]}, "run_times": {"relaxation_and_ground_state": ["The learned potential PET-MAD, first guess at the structure, which DFT may not use (3 atoms): 10 s on 4 vCPUs (Intel Xeon).", "Our DFT code, r²SCAN single point, 4 runs (3 atoms): from 6 s (8×8×8 k-mesh, light settings) to 10 s (8×8×8 k-mesh, spin-polarised, light settings) on 4 vCPUs (Intel Xeon), summing to 35 s.", "Our DFT code, r²SCAN relaxation, 2 runs (3 atoms, 4 steps): 15 s (8×8×8 k-mesh) and 17 s (15×15×15 k-mesh) on 4 vCPUs (Intel Xeon).", "Our DFT code, r²SCAN single point with band energies (3 atoms, 9×9×9 k-mesh, bands at 132 k-points): 18 s on 4 vCPUs (Intel Xeon).", "Our DFT code, r²SCAN single point with density of states (3 atoms, 13×13×13 k-mesh): 15 s on 4 vCPUs (Intel Xeon).", "Our DFT code, r²SCAN+SOC single point with density of states (3 atoms, 13×13×13 k-mesh): 12 s on 16 vCPUs (AMD EPYC).", "Together these used 11 vCPU-minutes."]}}